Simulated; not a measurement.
{"formula": "Zr3InC", "space_group": "Cmcm", "property": "relaxed structure and formation energy", "method": {"name": "r²SCAN", "program": "dft", "known_error": "On alloys and other crystals with few anions or none in our tests, it missed measured formation enthalpies by 0.05 eV per atom and volumes by 1.5% on average. Its competing phases and elements may have used one too. Put on one zero, their energies agreed within 0.13 meV per atom in nine of ten, but about one magnetic run in fifty ended in another state."}, "notes": ["A learned potential took the relaxation's first steps, and DFT finished it. No distortion of lower symmetry was looked for, except any that an order of spins or orbitals brings, so the crystal may be unstable against one.", "The hull is built from a list of measured and predicted phases of these elements, in the same method. Most of those were relaxed by a learned potential and then loosely by DFT, which in a few left the potential's cell as it was.", "In our tests the cohesive energies of 22 transition metals missed by 0.4 eV per atom on average, and a compound carries its elements' errors in proportion.", "The states at the Fermi level are averaged over about 0.1 eV.", "A label such as Zr1 counts that element's sites, in the structure's order.", "The formation energy is relative to ω-Zr (lower in r²SCAN than its usual form), tetragonal In and graphite."], "caution": "Some of these results are doubtful; see the notes after them.", "structure": {"cell": {"a": 3.431, "b": 12.003, "c": 9.305}, "sites": [["Zr", "4c", 0, 0.0355, 0.25], ["Zr", "8f", 0, 0.3765, 0.0387], ["In", "4c", 0, 0.7479, 0.25], ["C", "4a", 0, 0, 0]], "relaxed_in": "r²SCAN", "before_relaxation": {"source": "a calculated one from the Alexandria database", "space_group": "Cmcm", "cell": {"a": 3.43, "b": 12.088, "c": 9.348}, "sites": [["Zr", "4c", 0, 0.034, 0.25], ["Zr", "8f", 0, 0.3768, 0.0385], ["In", "4c", 0, 0.7468, 0.25], ["C", "4a", 0, 0, 0]]}}, "values": {"formation_energy_eV_per_atom": -0.683, "energy_above_hull_meV_per_atom": 0, "cohesive_energy_eV_per_atom": 6.1, "band_gap_eV": 0.0, "states_at_fermi_level_per_eV_per_atom": 0.61, "unenhanced_sommerfeld_coefficient_mJ_per_K2_per_mol_of_atoms": 1.45, "density_g_per_cm3": 6.94, "volume_Å3_per_atom": 19.16, "magnetic_order": "none", "dimensions_of_bonding": 3, "is_polar": false, "nearest_neighbours_Å": {"Zr–C": 2.3, "Zr–In": 3.03}, "neighbours": {"Zr1": "2 C at 2.36 Å (159° apart), 3 In (2 at 3.07 and 1 at 3.45 Å) and 10 Zr (4 at 3.23, 4 at 3.36 and 2 at 3.43 Å)", "Zr2": "2 C at 2.30 Å (97° apart), 3 In (2 at 3.03 and 1 at 3.07 Å) and 9 Zr at 3.05 to 3.56 Å", "In": "9 Zr (4 at 3.03, 4 at 3.07 and 1 at 3.45 Å) and 2 In at 3.43 Å", "C": "6 Zr (4 at 2.30 and 2 at 2.36 Å) [CZr₆ octahedron, angles 83 to 97°]"}, "lowest_mixture_of_other_formulas": [{"formula": "Zr2InC", "space_group": "P6_3/mmc", "share_of_atoms": 0.48, "formation_energy_eV_per_atom": -0.832, "structure_is_from": "the Materials Project"}, {"formula": "Zr3In", "space_group": "Pm-3m", "share_of_atoms": 0.32, "formation_energy_eV_per_atom": -0.298, "structure_is_from": "the Materials Project"}, {"formula": "Zr3C2", "space_group": "Fddd", "share_of_atoms": 0.2, "formation_energy_eV_per_atom": -0.885, "structure_is_from": "OQMD"}], "energy_above_that_mixture_meV_per_atom": -11}, "notes_on_the_results": {"notes": ["Learned potentials relaxed some other structures of this formula and put them higher, and DFT didn't calculate them, so one may still be lower. The nearest is in space group Pm-3m, and is estimated to lie about 40 meV per atom higher.", "The relaxed crystal is itself among the listed phases, one from Alexandria.", "No lower state came from starting with parallel or opposed spins."]}, "run_times": {"relaxation_and_ground_state": ["The learned potential PET-MAD, first guess at the structure, which DFT may not use (10 atoms): 16 s on 4 vCPUs (AMD EPYC).", "r²SCAN single point, 9 runs (10 atoms): from 11 s (160 k-points, light settings) to 34 s (160 k-points, spin-polarised, light settings) on 4 vCPUs (AMD EPYC), summing to 3.1 min.", "r²SCAN single point, 3 runs (spin-polarised, light settings): from 8 s (10 atoms, 160 k-points) to 17 s (20 atoms, 80 k-points) on 16 vCPUs (AMD EPYC), summing to 42 s.", "r²SCAN relaxation (10 atoms, 180 k-points, 7 steps): 13 s on 16 vCPUs (AMD EPYC).", "r²SCAN single point with band energies (10 atoms, 288 k-points, bands at 242 k-points): 13 s on 16 vCPUs (AMD EPYC).", "Together these used 32 vCPU-minutes."]}}